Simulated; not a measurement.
{"formula": "Ca4Ta6O19", "space_group": "I23", "property": "lattice thermal conductivity", "of": {"temperature_K": 600}, "method": {"name": "the phonons' Boltzmann equation with three-phonon, four-phonon and isotope scattering, and wave-like tunnelling between branches, on forces from r²SCAN", "program": "The DFT code, phono3py 4.13 and FourPhonon 1.3, with our own scripts for the force constants", "known_error": "In our tests near 300 K, some in PBEsol, crystals that were too anharmonic for this method or had imaginary modes came out at 0.3 to 4 times the measured value."}, "notes": ["The crystal is taken as perfectly ordered, and any mixing of its elements on one kind of site, as in a solid solution, would usually lower the conductivity, and greatly if their masses differ widely.", "Wavevectors q are in the reciprocal axes of the conventional cell.", "The values leave out spin–orbit coupling.", "The remaining notes are on the crystal's structure and ground state.", "In a wide-gap oxide of Ti, V, Nb, Ta, Mo or W, the gap in r²SCAN is typically 0 to 15% below the measured edge of absorption, by our tests."], "caution": "Some of these results are doubtful; see the notes after them.", "values": {"conductivity_W_per_m_K": null}, "structure": {"cell": {"a": 9.258}, "sites": [["Ca", "8c", 0.1408, 0.1408, 0.1408], ["Ta", "12e", 0.167, 0.5, 0], ["O", "2a", 0, 0, 0], ["O", "12d", 0.3621, 0, 0], ["O", "24f", 0.0239, 0.2866, 0.3278]], "relaxed_in": "r²SCAN", "starting_structure": "a calculated one from the Alexandria database"}, "ground_state": {"method": "r²SCAN", "program": "dft", "energy_above_hull_meV_per_atom": 117, "magnetic_order": "none"}, "notes_on_the_results": {"notes": ["The conductivity isn't settled, since at 600 K the calculated widths of its phonons are on average 12.0% of their frequencies, and we trust this perturbation theory only up to 8%. The fitted force constants give no imaginary phonon.", "The mesh of phonons is too coarse for it. The solution itself came to 1.30 W/(m K), as a mean over directions. That and the figures below may be far off, and count as no values. In our tests, crystals that were too anharmonic mostly came out at 0.4 to 0.9 times their measured conductivities, but CuI at 4 times. The force constants were fitted to the forces in 50 randomly displaced supercells, with Born charges found by perturbation theory with r²SCAN.", "The heat capacity is 2.80 MJ/(m³ K). In displacements as large as classical thermal motion's, the cubic forces are 21% of the harmonic ones. The strongest bonds set that figure, which says little of a loosely held atom. Over all the modes, most of which carry little heat, the phonons' widths are on average 12.0% of their frequencies. Four-phonon collisions make 24% of the scattering of those that carry the heat.", "Half of the heat is carried by phonons below 58 cm⁻¹, and nine tenths below 335, in a spectrum that reaches 840. Half is carried by free paths of over 1.2 nm, in modes that hold 2.2% of the heat capacity. Half is carried by phonons that are faster than 2.0 km/s, and half by those that live longer than 1.0 ps. These medians follow whichever modes still carry the heat, so more scattering can raise them.", "By frequency, in steps of 50 cm⁻¹ from zero, the shares of the heat are 46, 18, 6, 7, 4, 5, 5, 2, 1 and 1%, with 4% above 500. By branch, counted from the lowest at each wavevector, the first 6 carry 12, 26, 3, 5, 4 and 8%, and the other 81 together 41%.", "These are the 8 modes with the largest shares of the heat on this mesh of 125 wavevectors, each with its number of equivalent wavevectors, its frequency, speed and lifetime, and their joint share: branch 2 at q = (1/5, 1/5, 0), ×12, 34 cm⁻¹, 2.8 km/s, 5.2 ps, 18.2%; branch 2 at q = (2/5, 1/5, 1/5), ×24, 41 cm⁻¹, 2.1 km/s, 1.6 ps, 5.1%; branch 1 at q = (2/5, 1/5, 1/5), ×24, 36 cm⁻¹, 2.2 km/s, 1.3 ps, 4.4%; branch 6 at q = (2/5, 0, 0), ×6, 72 cm⁻¹, 3.5 km/s, 1.7 ps, 4.1%; branch 4 at q = (1/5, 1/5, 0), ×12, 44 cm⁻¹, 2.5 km/s, 1.1 ps, 3.4%; branch 1 at q = (1/5, 1/5, 0), ×12, 18 cm⁻¹, 1.4 km/s, 3.3 ps, 3.0%; branch 1 at q = (3/5, 2/5, 1/5), ×24, 39 cm⁻¹, 2.1 km/s, 1.1 ps, 2.9%; branch 5 at q = (1/5, 1/5, 0), ×12, 49 cm⁻¹, 2.4 km/s, 1.2 ps, 1.9%. The modes nearest Γ also stand for the longer waves that the mesh misses, so their shares, and those of the lowest frequencies, depend on the mesh. The four-phonon rates are sampled at random, so the lifetime and share of a mode that is scattered mostly that way can be far off.", "It would be 13% higher without four-phonon scattering, 1% higher with one isotope of each element, and the same by relaxation times, which treat every collision as resisting the flow. Tunnelling between modes gives 70% of it, or 0.90 W/(m K), which is left out of the shares of the heat above. Our own correction for the longest sound waves, which phono3py's mesh samples poorly, gives 4% of the conductivity. In grains of 100 nm, whose walls scatter every phonon, it is 1.28 W/(m K), or 98% as much. Of the heat in those grains, tunnelling aside, half is carried below 63 cm⁻¹ and nine tenths below 338, and the lowest three branches carry 40%. Tunnelling isn't calculated again for the mean values without four-phonon scattering, with one isotope of each element and in grains, but is held at 0.90 W/(m K).", "By the fitted force constants, the lowest optical mode at Γ is 40 cm⁻¹, with 94% of its kinetic energy on Ta; and the lowest mode of the waves that double the cell, at H, is 27 cm⁻¹, with 81% of its kinetic energy on Ta and 11% on Ca. Under 40 cm⁻¹ the fit can be off by tens of cm⁻¹, and can hide a weak instability.", "At 600 K its phonons are strongly damped. Heat then also shifts their frequencies, which is left out, and can change the value by a third or more.", "A separate calculation of its harmonic spectrum, by frozen waves, found no imaginary mode at its own wavevectors."]}, "run_times": {"this_property": ["Drawing of randomly displaced supercells: 3 s on 4 vCPUs (AMD EPYC).", "r²SCAN single point, 50 runs: from 10 s (145 atoms, 1 k-point) to 71 s (145 atoms, 2×2×2 k-mesh) on 16 vCPUs (AMD EPYC), summing to 17 min.", "r²SCAN single point, 4 runs: from 21 s to 28 s (both of those: 116 atoms, 1 k-point) on 4 vCPUs (AMD EPYC), summing to 96 s.", "r²SCAN DFPT permittivity and Born charges with their ground state (29 atoms, 3×3×3 k-mesh, further k-points of its own for the field's response): 31 s on 16 vCPUs (AMD EPYC).", "phono3py and FourPhonon, phonon Boltzmann transport with three-phonon scattering and randomly sampled four-phonon processes, after a fit of force constants to given forces (29 atoms, 125 three-phonon q-points): 95 s on 16 vCPUs (Intel Xeon).", "Together these used 5.3 vCPU-hours."]}}